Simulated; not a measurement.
{"step": "Ta(HN(CH3)2)(N(CH3)2)3(NH2)* → Ta(N(CH3)2)3(NH2)* + HN(CH3)2*", "face": "ε-TaN(10-11)", "about": "Part of a network of reactions for the thermal atomic layer deposition of TaN on itself. The slab was cut from the crystal at rev-vdW-DF2's lattice (a = 5.210, c = 2.913 Å), and is 9.2 Å thick, with its lowest 58% of atoms held and N outermost. In rev-vdW-DF2 it had the lowest surface energy of 12 endings with the film's own formula, of 4 low-index faces that aren't polar, each in its smallest cell. In rev-vdW-DF2's tests of this slab with Cl, CO and an adatom, a finer k-mesh than the energies' moved an energy of adsorption by up to 0.02 eV (0.7%), a wider cell (where the site was the same) by 0.006 eV (0.3%), and more held layers by 0.03 eV (1.1%), where the percentages are of those energies' mean size. Vibrations are taken on a rigid slab, so by the reduced mass the stretch of a bond to one of its N, other than H's, can be a quarter or more too low. The film is taken to be this form of the crystal, though it may grow in another, or be amorphous.", "method": "Plane-wave PAW DFT in our DFT code. rev-vdW-DF2 made the structures and vibrations, from starts that learned potentials proposed, and r²SCAN+rVV10, optB88-vdW and RPBE are single points on those structures. optB88-vdW is close kin to rev-vdW-DF2, so their agreement shows little, and RPBE has no dispersion, so it binds large fragments too weakly. A star marks what is adsorbed. Each fragment is alone in its cell on a clean face, where a film that grows is crowded and rough. Energies are electronic, with no zero-point energy unless they say so. The slab is Ta84N84, with its lowest 98 atoms held, in a cell of 1.96 nm² by 27.5 Å, with a dipole correction. Its k-mesh is 2×2 shifted for structures and 2×2 shifted for energies, which are extrapolated from a Gaussian smearing of 0.2 eV. Each energy had a search for lower electronic states. rev-vdW-DF2's also tested for a magnet, and the other methods have spin only where it found one. Wavenumbers are with the slab held still, so by the reduced mass the stretch of a bond to one of its atoms is too low, by up to about half where that atom is much the lighter. Reactants and products are each at their lowest found, and apart, from runs that aren't among those timed here. Atoms count as bonded within 1.22 times the sum of their covalent radii plus 0.1 Å, and hollows of different stacking aren't told apart.", "search": "The learned potential PET-MAD began 18 scans and 40 guesses with the bonds half made, and refined the lowest, which it also tried at 24 other places. Another learned potential climbed from 32 copies of the lowest tops. DFT tried 1 of the lowest paths, and a lower one may exist. Moves between sites and conformers are taken to be faster than the step. One calculator jumped between all these structures, which is the likely cause of any warning on its trajectory's energy.", "known_errors": ["Against 15 barriers of small molecules on Ru, Rh, Ir and NiAl, derived from measurements (three are those of functionals that match molecular beams, one of them RPBE), the mean absolute error was 0.41 eV (46% of the mean size) in rev-vdW-DF2, 0.50 (55%) in r²SCAN+rVV10, 0.35 (39%) in optB88-vdW and 0.16 (18%) in RPBE. On average rev-vdW-DF2 put the 7 from the gas 0.56 eV (77%) too low, the 5 splittings on the surface 0.29 eV (31%) too low and the 3 recombinations 0.28 eV (22%) too high. In rev-vdW-DF2, 29 differences between them of over 0.2 eV (0.87 on average) were 58% off, and 86% had the right sign. So rev-vdW-DF2 missed our pass mark (0.2 eV and 25%, with differences under 50% off and 85% right in sign). RPBE met it. Trends between faces are barely tested. No measured case had a halogen, a precursor or a large ligand, or was on Mo or a silicide.", "In all 26 whole reactions that were checked against tabulated enthalpies (of metal halides, carbonyls and RuO₄), all four methods put the way from the gaseous precursor to the film too far uphill, by a mean 1.6 to 1.9 eV a molecule (47% to 57% of the mean size). Their spread doesn't show this error, and how it's shared among the steps is unknown.", "A random 162 steps were searched again on PET-MAD alone, about three times as hard and from another seed. In rev-vdW-DF2 its top was over 0.1 eV lower (about 14% of a typical barrier) in 24, and that much higher in 11. Only 10 of the lower ones were converged saddles that lead to the products, and those were at most 0.5 eV lower.", "As a test of the program alone, VASP made r²SCAN+rVV10 single points on the same structures for 1099 steps of smaller fragments without spin. Its barriers differed from our DFT code's by a mean 0.004 eV (0.6% of their mean size), and by at most 0.03."], "outcome": "On the lowest proposed path DFT couldn't converge this step's saddle, so the barrier is only an estimate, which may be too high or too low. The top is no stationary point: DFT relaxed it with its reacting coordinates held where PET-MAD's path was highest, and with springs on any other bond within the adsorbate that was about to part. ", "in_rev-vdW-DF2": {"apart": {"Ta(N(CH3)2)3(NH2)*": "Ta to 1 N and 4 Ta; N to 1 Ta (×3)", "HN(CH3)2*": "N to 1 Ta"}, "at_the_top": {"bonds_to_the_slab_Å": {"Ta1–N(s)": [2.05], "Ta1–Ta(s)": [2.96, 3.22], "H11–Ta(s)": [2.26], "N34–Ta(s)": [2.29], "N39–Ta(s)": [2.28, 2.37]}, "own_bonds_Å": {"C2–N6": 1.47, "N6–C8": 1.46, "Ta1–N16": 2.07, "C12–N16": 1.47, "N16–C17": 1.46, "Ta1–N25": 2.01, "C21–N25": 1.46, "N25–C26": 1.46, "Ta1–N34": 2.12, "C30–N34": 1.49, "N34–C35": 1.49, "Ta1–N39": 2.21}, "bader_charge_e": 0.03, "bader_charges_e": {"Ta1": 2.26, "C2": 0.33, "N6": -0.99, "C8": 0.27, "C12": 0.32, "N16": -1.14, "C17": 0.33, "C21": 0.33, "N25": -1.12, "C26": 0.32, "C30": 0.28, "N34": -1.2, "C35": 0.29, "N39": -1.36}, "work_function_eV": {"clean": 4.27, "with_it": 3.13}, "d_band_centre_of_the_bonded_atoms_when_clean_eV": 0.86, "largest_move_of_a_slab_atom_Å": 0.17, "structure_Å": "Ta1 0.00 0.00 1.83; C2 -0.60 4.26 3.32; H3 -0.16 5.10 3.89; H4 -1.65 4.50 3.09; H5 -0.58 3.36 3.95; N6 0.09 4.00 2.05; H7 0.00 4.85 1.46; C8 1.53 3.75 2.20; H9 2.15 4.66 2.19; H10 1.72 3.20 3.13; H11 1.88 3.01 1.42; C12 -1.28 -0.69 4.46; H13 -2.17 -1.34 4.55; H14 -0.40 -1.34 4.35; H15 -1.17 -0.13 5.40; N16 -1.41 0.23 3.32; C17 -2.54 1.11 3.60; H18 -2.41 1.60 4.59; H19 -3.49 0.54 3.65; H20 -2.65 1.91 2.87; C21 1.51 0.90 4.37; H22 0.51 1.26 4.61; H23 1.79 0.11 5.10; H24 2.23 1.72 4.51; N25 1.59 0.39 3.00; C26 2.99 0.13 2.68; H27 3.56 1.08 2.61; H28 3.10 -0.41 1.73; H29 3.46 -0.49 3.46; C30 -1.11 -2.86 2.11; H31 -1.14 -3.01 3.20; H32 -1.13 -3.84 1.61; H33 -2.00 -2.29 1.81; N34 0.13 -2.12 1.74; C35 1.26 -2.77 2.45; H36 1.25 -3.85 2.21; H37 1.17 -2.65 3.54; H38 2.22 -2.37 2.11; N39 -1.34 1.44 0.82; H40 -1.12 2.36 1.28; H41 -2.18 0.99 1.25; Ta(s) -0.39 1.01 -1.21; Ta(s) 0.51 -1.78 -0.49; N(s) 1.14 0.17 0.14; Ta(s) 2.54 3.92 -0.54; Ta(s) -3.16 2.08 -0.56"}}, "notes": ["Ta(HN(CH3)2)(N(CH3)2)3(NH2)* has no energy, as it relaxed to Ta(HN(CH3)2)(N(CH3)2)2(NH2)* + N(CH3)2*.", "Whatever has over nine atoms other than H is in a wider cell than the rest. Each energy is taken against its own cell's clean slab."], "run_times": ["a search for a fragment's poses with the learned potential PET-MAD (209 atoms): 2,466 s on 16 vCPUs (Intel Xeon).", "a search for a step's saddles with the learned potential PET-MAD (209 atoms): 4,740 s on 16 vCPUs (AMD EPYC).", "rev-vdW-DF2 search for a saddle and its ends in our DFT code, with the learned potential PET-MAD choosing the steps (209 atoms): 4,855 s on 16 vCPUs (Intel Xeon).", "rev-vdW-DF2 relaxation of a slab in our DFT code (168 atoms): 202 s on 16 vCPUs (Intel Xeon).", "a run of our DFT code that needed more memory, 2 runs (168 to 209 atoms): 312 to 744 s each on 16 vCPUs (AMD EPYC, Intel Xeon).", "rev-vdW-DF2 single point on a slab in our DFT code, with a search for lower electronic states, 2 runs (168 to 209 atoms): 581 to 890 s each on 32 vCPUs (AMD EPYC).", "r²SCAN+rVV10 single point on a slab in our DFT code, with a search for lower electronic states, 2 runs (168 to 209 atoms): 531 to 1,000 s each on 16 vCPUs (AMD EPYC, Intel Xeon).", "optB88-vdW single point on a slab in our DFT code, with a search for lower electronic states, 2 runs (168 to 209 atoms): 218 to 496 s each on 16 vCPUs (AMD EPYC, Intel Xeon).", "RPBE single point on a slab in our DFT code, with a search for lower electronic states, 2 runs (168 to 209 atoms): 355 to 431 s each on 16 vCPUs (Intel Xeon).", "rev-vdW-DF2 single point on a slab in our DFT code, with a search for lower electronic states (168 atoms): 192 s on 16 vCPUs (AMD EPYC).", "searches for saddles and their ends with a learned potential, and not DFT (209 atoms): 49 s on one shared H100.", "rev-vdW-DF2 force constants of an adsorbate by finite differences in our DFT code, 7 runs (209 atoms): 3,693 to 11,870 s each on 16 vCPUs (AMD EPYC, Intel Xeon)."]}